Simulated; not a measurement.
{"formula": "BP", "space_group": "F-43m", "property": "sound speeds, the Debye temperature, and rough estimates of the thermal conductivity", "method": {"name": "Christoffel's equation for sound, starting from the crystal as relaxed in r²SCAN", "program": "dft", "run_in": "r²SCAN", "by_quantity": ["Debye temperature, longitudinal speed of sound, transverse speed of sound: r²SCAN, from the elastic constants"], "in_general": "The elastic constants, from strained cells in the ground state's own method, give the speeds and the Debye temperature. Cahill's model gives the conductivity of a glass, and Slack's formula a rough one for the crystal, with no scattering calculated and the anharmonicity guessed from Poisson's ratio. In our test on 51 measured crystals, with r²SCAN's elastic constants, Slack's was typically off by a factor of 2.6, either way. The ground state's own program gives the stresses. Our own scripts fit the elastic constants to them, and apply the published formulas."}, "values": {"longitudinal_sound_speed_of_a_polycrystal_in_km/s": 11.62, "shear_sound_speed_of_a_polycrystal_in_km/s": 7.65, "Debye_mean_of_the_sound_speeds_in_km/s": 8.35, "highest_sound_speed_in_any_direction_in_km/s": 12.06, "lowest_sound_speed_in_any_direction_in_km/s": 6.96, "acoustic_impedance_of_a_polycrystal_in_MRayl": 34.5, "Debye_temperature_from_the_elastic_constants_in_K": 1096, "least_lattice_thermal_conductivity_at_300_K_by_Cahill's_model_in_W/(m_K)": 1.65, "lattice_thermal_conductivity_at_300_K_by_Slack's_formula_in_W/(m_K)": 429.7}, "structure": {"cell": {"a": 4.537}, "sites": [["B", "4a", 0, 0, 0], ["P", "4c", 0.25, 0.25, 0.25]], "relaxed_in": "r²SCAN", "starting_structure": "a measured one from the Crystallography Open Database"}, "notes_on_the_results": {"notes": ["Sound, from the elastic constants by the DFT code's r²SCAN: in a polycrystal 11.62 km/s lengthwise and 7.65 in shear, from a bulk modulus of 169 GPa, a shear modulus of 174 GPa and a density of 2.97 g/cm³. Its acoustic impedance is 34.5 MRayl.", "The three waves' speeds in km/s are 11.02, 8.15 and 8.15 along a. Over all directions they range from 6.96 to 12.06.", "Debye temperature: 1096 K, from a mean speed of 8.35 km/s, which is over the single crystal's directions and weights the slowest waves most.", "Cahill's model gives 1.65 W/(m K) at 300 K for the conductivity that its lattice would have as a glass, which is roughly the least that it could have.", "Slack's formula gives 430 W/(m K) at 300 K, for 2 atoms in the primitive cell and a Grüneisen parameter of 1.02, which is only guessed from Poisson's ratio, 0.12. No scattering of phonons was calculated."]}, "run_times": {"this_calculation": ["r²SCAN relaxation in a fixed cell for the elastic constants, 2 runs (2 atoms, 9×9×9 k-mesh, 3 steps): 5 s each on 4 vCPUs (Intel Xeon)."]}}